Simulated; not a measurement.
{"formula": "Ni4SbAs", "space_group": "Imma", "property": "Mössbauer parameters", "of": {"nucleus": "121Sb"}, "method": {"name": "r²SCAN", "program": "dft", "known_error": "In our tests its isomer shifts missed 16 measured ones by 0.5 mm/s on average, and its quadrupole couplings missed 83 measured ones of various elements, three of them Sb's, by 10% in the median."}, "notes": ["The parameters are for atoms at rest. Velocities are for the γ ray of 37.13 keV. The coupling is eQVzz, for the ground level's tabulated quadrupole moment Q of −543 mb (Stone, IAEA, INDC(NDS)-0833, 2021).", "The isomer shift is against InSb, from the density at the nucleus by a straight line that is fitted to the measured shifts of 16 sites. In our tests that line put InSb itself at +0.47 mm/s, and not at zero. How well it ranks similar crystals hasn't been tested.", "Spin–orbit coupling is left out, which can move the gradients at and beside Sb. In our tests it moved some heavy elements' by next to nothing, and Bi's in Bi₂Se₃ by over half."], "structure": {"cell": {"a": 4.059, "b": 14.456, "c": 5.592}, "sites": [["Ni", "8h", 0, 0.0796, 0.3876], ["Ni", "8h", 0, 0.1529, 0.8908], ["Sb", "4e", 0, 0.25, 0.4968], ["As", "4a", 0, 0, 0]], "relaxed_in": "r²SCAN", "starting_structure": "a calculated one from the Alexandria database"}, "values": {"sites": {"Sb": {"isomer_shift_mm_per_s": 0.94, "quadrupole_coupling_mm_per_s": -7.57, "Vzz_1e21_V_per_m2": 17.3, "asymmetry": 0.49, "Vzz_axis": "along c"}}}, "ground_state": {"method": "r²SCAN", "program": "dft", "energy_above_hull_meV_per_atom": 115, "magnetic_order": "none"}, "notes_on_the_results": {"notes": ["By Löwdin's projections, Sb's valence shell holds 1.67 s and 3.60 p electrons, of which the p orbital along the axis of Vzz holds 1.10 electrons, and the two across it 1.25 each on average. These counts move charge from anions to cations, so they compare only between sites with like neighbours, and to about 0.03 electron. In our tests an imbalance of under 0.2 electron followed the gradient poorly. In a few test crystals an s electron was worth about −19 mm/s of shift, and a p electron +1."]}, "run_times": {"this_property": ["r²SCAN single point with electric field gradients, 2 runs (12 atoms): 22 s (560 k-points) and 53 s (1,296 k-points) on 16 vCPUs (Intel Xeon).", "r²SCAN single point (12 atoms, 560 k-points): 37 s on 16 vCPUs (Intel Xeon).", "Together these used 30 vCPU-minutes."]}}